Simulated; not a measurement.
{"formula": "Ga2TiO5", "space_group": "P2_1", "property": "piezoelectric response", "method": {"name": "r²SCAN, from the Berry phases and stresses of strained cells, the Born charges and the vibrations at Γ, at 0 K", "program": "dft", "known_error": "In our tests of r²SCAN on three crystals like wurtzite, d₃₃ was 2 to 20% from the measured one, and a soft crystal's coefficients, or those whose electrons' and atoms' parts largely cancel, can be much further off."}, "notes": ["The coefficients are the independent ones of one domain, in Voigt's notation, with x along a and y in the plane of a and b. e is for a held strain, and d for a free crystal. Both change sign in the inverted crystal.", "The remaining notes are on the crystal's structure and ground state.", "In a wide-gap oxide of Ti, V, Nb, Ta, Mo or W, the gap in r²SCAN is typically 0 to 15% below the measured edge of absorption, by our tests."], "structure": {"cell": {"a": 5.217, "b": 9.892, "c": 7.319, "beta": 110.52}, "sites": [["Ga", "2a", 0.1212, 0, 0.4047], ["Ga", "2a", 0.223, 0.3113, 0.9298], ["Ga", "2a", 0.223, 0.6852, 0.9313], ["Ga", "2a", 0.2285, 0.6831, 0.4321], ["Ti", "2a", 0.1407, 0.9992, 0.9091], ["Ti", "2a", 0.2408, 0.3109, 0.4349], ["O", "2a", 0.0151, 0.4988, 0.3729], ["O", "2a", 0.0124, 0.5014, 0.8841], ["O", "2a", 0.1115, 0.683, 0.1555], ["O", "2a", 0.1316, 0.3336, 0.6558], ["O", "2a", 0.1237, 0.3224, 0.1577], ["O", "2a", 0.1131, 0.6744, 0.6511], ["O", "2a", 0.3988, 0.1346, 0.4788], ["O", "2a", 0.4067, 0.1308, 0.9737], ["O", "2a", 0.4027, 0.8662, 0.972], ["O", "2a", 0.4024, 0.865, 0.4802]], "relaxed_in": "r²SCAN", "starting_structure": "a calculated one from the Materials Project"}, "values": {"largest_longitudinal_e_C_per_m2": 0.26, "largest_longitudinal_d_pC_per_N": 2.0, "largest_shear_d_pC_per_N": 10.2, "size_of_hydrostatic_d_pC_per_N": 1.2, "largest_longitudinal_g_mV_m_per_N": 11.8, "largest_thickness_coupling_k2_percent": 0.2, "largest_shear_thickness_coupling_k2_percent": 0.8, "largest_clamped_film_e31f_C_per_m2": 0.72, "largest_harvesting_figure_GPa": 2.6, "e_C_per_m2": {"e14": 0.05, "e16": 0.09, "e21": -0.59, "e22": -0.18, "e23": 0.41, "e25": -0.41, "e34": -0.03, "e36": -0.01}, "d_pC_per_N": {"d14": 0.6, "d16": 1.2, "d21": -3.5, "d22": -2.0, "d23": 4.4, "d25": -6.4, "d34": -0.3, "d36": -0.1}, "elastic_constants_GPa": {"C11": 311, "C12": 113, "C13": 180, "C22": 292, "C23": 156, "C33": 306, "C44": 106, "C55": 63.1, "C66": 75.8, "C15": 7.4, "C25": -18.8, "C35": -3.5, "C46": -12.0}}, "ground_state": {"method": "r²SCAN", "program": "dft", "energy_above_hull_meV_per_atom": 40, "magnetic_order": "none"}, "notes_on_the_results": {"notes": ["The longitudinal e is largest in size along (x, y, z) = (0.68, 0.68, 0.27), at −0.26 C/m². Of that, +0.01 comes from the electrons with the atoms held, and −0.27 from the atoms' shifts.", "A plate's most nearly longitudinal thickness vibration has a coupling k² of up to 0.2%, with the plate's normal along (x, y, z) = (0.73, 0.62, 0.29). Along it, the static permittivity with the cell held is 19.3, and the stiffness against stretching is 282 GPa. A shear thickness vibration's k² is up to 0.8%, with the normal along (x, y, z) = (0.12, 0.65, 0.75). Its motion is along (x, y, z) = (0.71, 0.51, −0.48), with an e of 0.29 C/m² in size and a stiffness at zero field of 62.8 GPa. The static permittivity along that normal is 19.4.", "In a film that its substrate holds in the plane, the transverse coefficient e₃₁,f, which is the charge on its faces for a stretch in the plane, is up to 0.72 C/m² in size, with the film's normal along (x, y, z) = (−0.22, 0.81, 0.54). With that normal, e₃₁,f is −0.72 C/m² for a stretch along (x, y, z) = (0.94, 0.03, 0.33), against +0.31 for one across that. Of the −0.72, −0.04 comes from the electrons with the atoms held, and −0.68 from the atoms' shifts. The harvesting figure e₃₁,f²/ε is up to 2.6 GPa, with the normal along (x, y, z) = (−0.26, 0.72, 0.64), where e₃₁,f is 0.70 C/m² in size and the film's relative permittivity is 21.2.", "In size, the largest longitudinal d is 2.0 pC/N, along (x, y, z) = (0.44, 0.88, 0.17). The largest voltage coefficient g of a plate with electrodes on its faces, which is d over the free crystal's permittivity, both along its normal, is 11.8 mV m/N, along (x, y, z) = (−0.33, 0.42, 0.85). The largest shear coefficient of any cut is 10.2 pC/N in size, with the field along b, and the shear in the plane normal to the field. The hydrostatic coefficient, which is the polarisation that an equal pressure on all sides gives, is 1.2 pC/N in size. For a field along the polar axis, in whichever sense gives the larger result, the least of the three principal strain coefficients is −4.7 pC/N."]}, "run_times": {"this_property": ["r²SCAN DFPT Γ-point phonons, permittivity and Born charges with their ground state (32 atoms, 36 k-points, further k-points of its own for the field's response): 4.3 min on 16 vCPUs (Intel Xeon).", "r²SCAN single point with Berry-phase polarisation, 9 runs (32 atoms, 60 k-points): 10 to 49 s each on 16 vCPUs, summing to 4.5 min.", "Together these used 2.4 vCPU-hours."]}}